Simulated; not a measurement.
{"material": "amorphous SiO₂/largely crystalline HfO₂ with an oxide layer of 75% P and 25% Al", "family": "dipole layers between amorphous silica and largely crystalline hafnia", "design": {"dopant": "P", "codopant": "Al", "share": 25}, "added_cations_1e14_per_cm2": {"Al": 1.81, "P": 5.44}, "method": "Learned potentials made this structure. NEP89 quenched the two films, and PET-MAD relaxed them, and then, with every mass set to 25 u, melted the middle of the stack at 5000 K, held it at 3200 K for 4.5 ps, cooled it to 1400 K in 9 ps and then to 100 K, and relaxed it. r²SCAN at 500 eV (PAW, Γ point, dipole correction) then relaxed it for up to 12 steps, towards 0.12 eV/Å. Atoms tagged 0 stayed where the potentials put them, and those tagged 2 moved as one body. The undoped stacks' and crystalline oxides' values were calculated beforehand in the DFT code, with the same PAW files. A threshold shift is the vacuum step of a blank, which is the same stack with a layer of HfO₂, less this stack's. In trials with P alone, no chain of bonds joined the silica to the hafnia in 3 of 16 cells. The shift of such a cell is that of two separate faces with the oxide between them, and not of a bonded gate stack.", "check_against_measurements": "This method missed its check: for six elements, differences between mean shifts were 0.32 V off, where 0.25 was allowed and predicting no change gives 0.44. That supports a large change's direction, and not its size. The other quantities are unchecked. Measured with Al alone, in other stacks: +40 mV for each 10¹⁴/cm² (Suarez-Segovia et al., IEEE Electron Device Letters), and +0.12 V for 0.56 nm of its oxide (Zheng et al., IEEE Transactions on Electron Devices, 2022). No measured shift was compared for P.", "limits": "There is no silicon channel, gate metal or fixed charge, and the layer was put at the interface by hand. The potentials have no explicit long-range electrostatics. PET-MAD's energies favour large dipoles more than r²SCAN's do, so it probably exaggerates differences between layers. The slab's free faces can set its gap. The melt's height is fixed by an assumed volume for each oxide, which the added thickness mostly repeats.", "note": "This is one small glass. Its step scatters from glass to glass by 0.6 to 1.2 V, depending on the layer, so only the mean of many is a prediction. A state's shares are as the DFT code divides it among the atoms, and another division would give other shares.", "zero_of_the_shifts": "The blank only adds HfO₂ to HfO₂, which should shift nothing, yet its vacuum step lies 0.26 ± 0.05 V from that of the stack with no layer, for an unknown cause. So the zero of these shifts is unsure by about that much, and those from the blank were mostly more negative than the measured ones.", "threshold_shift_of_all_cells_V": {"mean": -0.291, "standard_error": 0.093, "cells": 126, "mean_from_the_stack_with_no_layer": -0.027}, "r2SCAN": {"vacuum_step_hafnia_less_silica_eV": -1.473, "slab_gap_eV": 3.665, "highest_filled_state_shares": {"Si": 0.0, "O": 0.95, "Hf": 0.02, "P": 0.01, "Al": 0.03}, "lowest_empty_state_shares": {"Si": 0.0, "O": 0.39, "Hf": 0.61, "P": 0.0, "Al": 0.0}, "threshold_shift_V": -0.305, "largest_force_left_eV_per_angstrom": 0.078, "dopants": {"Al": {"effective_coordination_number": 3.89, "oxygen_bond_angstrom": 1.748, "share_of_its_oxygens_on_Si": 0.0, "share_of_its_oxygens_on_Hf": 0.57}, "P": {"effective_coordination_number": 3.89, "oxygen_bond_angstrom": 1.535, "share_of_its_oxygens_on_Si": 0.14, "share_of_its_oxygens_on_Hf": 0.52}}, "Si_O_Si_bridges": 46, "oxygens_on_one_Si": 4, "O_O_bonds": 0}, "structure_from_the_learned_potentials": {"cell_angstrom": [10.5, 10.5, 30.0], "elements": "Si O O Si O O O O O O O O O O Si O O O O Si O Si O Si O O O Si O O Si O Si Si O O O O O Si O O Si Si Si Si Si O O O O O O Si Si O O O Si Si Si Si O O O O O O Si Si O O O O O Hf O O Hf Hf O O O Hf Hf O Hf O Hf O O Hf O O O O O O O O O O Hf Hf O Hf O Hf Hf Hf O O Hf O O O O O O O O Hf O O O O O O Hf O O Hf O Hf Hf O Hf O Hf Hf Hf O O O O O O O O P O O O Al O O O O O Al O O P O P P O P O P", "tags": "01100000110010110111111101010010011001101110101111100110110000110000011012222112121222122211122222122121112111112111221112112121122211112221212211111111111111111111111111", "positions_angstrom": [[5.218, 5.362, 8.017], [1.489, 6.391, 11.733], [8.398, 3.945, 9.462], [4.324, 3.213, 6.128], [1.137, 1.319, 5.944], [6.629, 0.207, 6.146], [0.399, 10.289, 8.098], [4.559, 6.758, 7.458], [4.268, 2.88, 10.27], [3.444, 6.964, 13.414], [2.836, 3.386, 5.486], [2.194, 7.564, 6.674], [0.93, 8.212, 9.912], [7.838, 1.337, 8.263], [0.939, 2.876, 9.179], [9.639, 6.294, 10.192], [4.456, 1.588, 6.257], [9.116, 9.355, 9.854], [5.959, 6.473, 13.402], [9.642, 1.492, 13.079], [5.454, 5.186, 9.617], [4.349, 9.9, 9.465], [3.466, 0.376, 10.402], [6.949, 2.123, 11.987], [0.028, 6.51, 5.525], [9.743, 0.286, 12.002], [10.154, 7.907, 7.679], [0.283, 7.176, 11.002], [5.563, 3.87, 5.252], [4.366, 4.037, 7.55], [1.945, 2.874, 13.48], [4.326, 9.26, 6.305], [7.028, 4.199, 5.954], [9.603, 5.027, 9.175], [9.935, 8.115, 12.028], [3.38, 8.829, 8.67], [7.637, 2.713, 6.162], [5.404, 9.27, 10.534], [3.029, 2.105, 12.512], [1.472, 2.885, 6.222], [3.913, 5.12, 11.632], [7.557, 9.264, 12.044], [6.007, 9.702, 11.981], [0.607, 7.782, 6.356], [2.734, 5.729, 12.539], [0.201, 0.11, 6.476], [9.069, 9.39, 11.496], [6.163, 3.545, 11.806], [0.405, 2.492, 13.018], [8.183, 2.225, 13.059], [5.96, 0.827, 12.274], [1.792, 2.91, 7.814], [9.182, 0.542, 6.165], [4.995, 4.212, 10.85], [8.494, 2.307, 9.359], [9.522, 5.233, 7.575], [7.737, 1.735, 10.643], [1.728, 2.236, 10.382], [10.381, 8.952, 8.911], [7.81, 1.194, 6.662], [5.103, 0.162, 6.698], [3.623, 8.076, 7.244], [0.557, 4.398, 9.524], [10.063, 2.044, 9.131], [5.194, 0.178, 8.306], [0.514, 9.245, 5.641], [6.644, 5.122, 7.249], [0.252, 3.848, 5.749], [9.777, 5.136, 5.988], [3.181, 1.874, 10.917], [2.128, 4.498, 13.39], [8.309, 4.967, 5.266], [3.939, 6.884, 20.227], [5.401, 8.451, 22.923], [5.402, 5.732, 22.739], [1.904, 6.987, 24.321], [1.904, 5.733, 22.739], [4.368, 0.325, 16.484], [8.746, 5.852, 20.614], [5.399, 1.731, 24.312], [7.216, 4.587, 21.163], [3.649, 0.438, 24.677], [2.473, 10.352, 18.779], [7.15, 9.569, 23.209], [0.152, 4.324, 23.227], [1.898, 3.206, 22.93], [3.43, 8.601, 19.167], [7.148, 2.878, 24.747], [8.898, 1.731, 24.315], [8.901, 3.21, 22.934], [2.26, 2.406, 14.965], [2.486, 1.399, 16.613], [6.888, 1.794, 20.834], [7.15, 8.133, 24.743], [1.894, 0.483, 22.726], [8.905, 5.737, 22.745], [8.898, 0.484, 22.726], [1.903, 8.453, 22.923], [0.167, 10.072, 20.771], [0.149, 2.878, 24.748], [5.399, 0.48, 22.725], [3.593, 4.517, 21.104], [3.651, 4.321, 23.219], [2.042, 0.626, 20.577], [9.555, 2.46, 20.081], [5.447, 5.549, 20.624], [3.653, 8.135, 24.742], [3.355, 3.275, 19.38], [5.543, 4.075, 17.08], [0.192, 3.44, 18.834], [9.159, 7.756, 20.087], [3.891, 1.739, 20.564], [5.402, 6.985, 24.322], [5.328, 9.35, 19.141], [3.606, 9.732, 21.083], [1.606, 2.506, 20.161], [7.148, 0.437, 24.682], [3.654, 5.69, 24.694], [9.941, 3.882, 16.873], [7.161, 9.692, 21.058], [0.134, 5.039, 20.977], [3.652, 9.57, 23.205], [6.877, 6.81, 20.144], [1.094, 2.098, 17.719], [7.152, 5.69, 24.699], [5.212, 4.334, 19.022], [8.902, 8.456, 22.931], [0.252, 8.524, 17.908], [8.59, 0.941, 20.722], [5.402, 3.205, 22.928], [0.159, 5.69, 24.702], [1.898, 1.731, 24.314], [1.911, 4.76, 18.988], [5.463, 0.471, 20.498], [7.186, 8.467, 19.104], [5.797, 7.119, 17.666], [0.153, 9.571, 23.207], [0.146, 0.436, 24.682], [8.904, 6.988, 24.327], [2.024, 5.92, 20.618], [7.151, 4.324, 23.224], [1.608, 7.787, 20.067], [3.649, 2.879, 24.743], [0.156, 8.134, 24.741], [1.235, 10.464, 15.748], [3.409, 7.673, 17.316], [9.662, 0.754, 14.532], [5.112, 8.886, 13.119], [9.108, 5.139, 18.705], [4.661, 7.047, 16.694], [8.216, 10.482, 18.881], [6.95, 0.2, 16.713], [9.447, 6.235, 16.395], [0.115, 8.632, 19.602], [8.038, 8.304, 17.432], [3.691, 2.961, 17.424], [5.583, 1.371, 18.459], [9.843, 8.865, 15.29], [5.843, 2.328, 16.118], [9.584, 7.926, 16.813], [9.517, 0.285, 16.863], [4.861, 7.836, 15.308], [4.929, 7.44, 13.751], [7.462, 4.734, 16.835], [10.262, 10.286, 15.557], [8.949, 4.997, 17.117], [8.135, 2.215, 17.723], [8.206, 0.773, 17.539], [4.475, 5.566, 16.259], [5.595, 1.064, 16.969]]}, "structure_after_r2SCAN": {"cell_angstrom": [10.5, 10.5, 30.0], "elements": "Si O O Si O O O O O O O O O O Si O O O O Si O Si O Si O O O Si O O Si O Si Si O O O O O Si O O Si Si Si Si Si O O O O O O Si Si O O O Si Si Si Si O O O O O O Si Si O O O O O Hf O O Hf Hf O O O Hf Hf O Hf O Hf O O Hf O O O O O O O O O O Hf Hf O Hf O Hf Hf Hf O O Hf O O O O O O O O Hf O O O O O O Hf O O Hf O Hf Hf O Hf O Hf Hf Hf O O O O O O O O P O O O Al O O O O O Al O O P O P P O P O P", "tags": "01100000110010110111111101010010011001101110101111100110110000110000011012222112121222122211122222122121112111112111221112112121122211112221212211111111111111111111111111", "positions_angstrom": [[5.218, 5.362, 8.017], [1.439, 6.326, 11.705], [8.387, 3.943, 9.457], [4.324, 3.213, 6.128], [1.137, 1.319, 5.944], [6.629, 0.207, 6.146], [0.399, 10.289, 8.098], [4.559, 6.758, 7.458], [4.233, 2.874, 10.27], [3.35, 6.992, 13.352], [2.836, 3.386, 5.486], [2.194, 7.564, 6.674], [0.922, 8.198, 9.911], [7.838, 1.337, 8.263], [0.93, 2.878, 9.174], [9.61, 6.3, 10.173], [4.456, 1.588, 6.257], [9.121, 9.36, 9.864], [5.842, 6.496, 13.657], [9.589, 1.512, 13.087], [5.437, 5.177, 9.615], [4.344, 9.903, 9.462], [3.457, 0.373, 10.4], [6.92, 2.122, 11.976], [0.028, 6.51, 5.525], [9.686, 0.264, 12.058], [10.154, 7.907, 7.679], [0.26, 7.161, 10.994], [5.563, 3.87, 5.252], [4.366, 4.037, 7.55], [1.889, 2.838, 13.48], [4.326, 9.26, 6.305], [7.028, 4.199, 5.954], [9.59, 5.023, 9.173], [9.928, 8.104, 12.028], [3.38, 8.829, 8.67], [7.637, 2.713, 6.162], [5.395, 9.262, 10.524], [2.992, 2.081, 12.521], [1.472, 2.885, 6.222], [3.889, 5.117, 11.627], [7.528, 9.219, 12.035], [5.986, 9.686, 11.975], [0.607, 7.782, 6.356], [2.691, 5.7, 12.529], [0.201, 0.11, 6.476], [9.045, 9.371, 11.508], [6.13, 3.54, 11.795], [0.357, 2.495, 12.966], [8.14, 2.253, 13.05], [5.95, 0.81, 12.262], [1.792, 2.91, 7.814], [9.182, 0.542, 6.165], [4.963, 4.204, 10.845], [8.487, 2.308, 9.358], [9.522, 5.233, 7.575], [7.725, 1.736, 10.64], [1.708, 2.229, 10.376], [10.381, 8.952, 8.911], [7.81, 1.194, 6.662], [5.103, 0.162, 6.698], [3.623, 8.076, 7.244], [0.546, 4.4, 9.52], [10.054, 2.047, 9.115], [5.194, 0.178, 8.306], [0.514, 9.245, 5.641], [6.644, 5.122, 7.249], [0.252, 3.848, 5.749], [9.777, 5.136, 5.988], [3.154, 1.863, 10.925], [2.122, 4.461, 13.401], [8.309, 4.967, 5.266], [3.45, 7.025, 20.2], [4.903, 8.626, 22.934], [4.904, 5.907, 22.749], [1.406, 7.162, 24.331], [1.405, 5.908, 22.749], [4.134, 0.478, 16.554], [8.265, 5.967, 20.61], [4.901, 1.906, 24.322], [6.715, 4.746, 21.173], [3.151, 0.613, 24.687], [2.037, 10.514, 18.738], [6.652, 9.744, 23.22], [-0.347, 4.499, 23.237], [1.4, 3.381, 22.94], [2.996, 8.738, 19.17], [6.649, 3.054, 24.757], [8.4, 1.906, 24.325], [8.402, 3.385, 22.944], [2.11, 2.305, 14.96], [2.149, 1.405, 16.703], [6.444, 1.958, 20.889], [6.652, 8.308, 24.753], [1.396, 0.658, 22.736], [8.407, 5.913, 22.755], [8.399, 0.659, 22.736], [1.405, 8.628, 22.933], [-0.296, 10.198, 20.771], [-0.35, 3.053, 24.758], [4.901, 0.656, 22.735], [3.081, 4.684, 21.111], [3.152, 4.496, 23.229], [1.576, 0.74, 20.567], [9.165, 2.666, 20.238], [4.962, 5.715, 20.632], [3.154, 8.31, 24.752], [2.856, 3.449, 19.41], [5.009, 4.294, 17.094], [-0.341, 3.458, 18.71], [8.677, 7.884, 20.114], [3.416, 1.895, 20.556], [4.903, 7.16, 24.332], [4.876, 9.519, 19.16], [3.132, 9.878, 21.08], [1.121, 2.559, 20.016], [6.649, 0.612, 24.692], [3.156, 5.865, 24.704], [9.499, 4.118, 16.766], [6.682, 9.86, 21.062], [-0.355, 5.237, 21.047], [3.154, 9.745, 23.216], [6.398, 6.952, 20.13], [0.627, 2.202, 17.555], [6.654, 5.865, 24.71], [4.71, 4.518, 19.031], [8.404, 8.631, 22.942], [-0.259, 8.583, 17.924], [8.153, 1.139, 20.748], [4.903, 3.38, 22.938], [-0.339, 5.866, 24.712], [1.399, 1.906, 24.324], [1.356, 4.863, 19.002], [5.012, 0.655, 20.52], [6.734, 8.636, 19.145], [5.32, 7.184, 17.675], [-0.346, 9.747, 23.218], [-0.352, 0.612, 24.693], [8.406, 7.163, 24.338], [1.5, 6.063, 20.611], [6.652, 4.499, 23.234], [1.142, 7.947, 20.068], [3.15, 3.054, 24.753], [-0.342, 8.309, 24.751], [0.988, 10.381, 15.875], [2.988, 7.919, 17.263], [9.594, 0.856, 14.576], [5.058, 8.879, 13.093], [8.654, 5.248, 18.694], [4.209, 7.216, 16.668], [7.896, 10.597, 18.922], [6.718, 0.518, 16.726], [8.802, 6.418, 16.372], [-0.372, 8.748, 19.612], [7.52, 8.53, 17.43], [3.275, 3.051, 17.486], [5.331, 1.567, 18.513], [9.47, 8.951, 15.289], [5.499, 2.562, 16.178], [9.048, 8.071, 16.816], [9.219, 0.33, 16.87], [4.531, 7.999, 15.306], [4.791, 7.49, 13.803], [6.965, 4.805, 16.902], [10.02, 10.314, 15.605], [8.449, 5.147, 17.103], [8.135, 2.333, 17.883], [7.986, 0.901, 17.595], [3.927, 5.754, 16.212], [5.314, 1.29, 17.02]]}, "run_times": ["melt and quench of 2 cells with the learned potential PET-MAD, 64 runs (170 atoms): 2,314 to 6,516 s each on 4 vCPUs (AMD EPYC, Intel Xeon).", "r²SCAN relaxation, 128 runs (170 atoms): 113 to 1,440 s each on 16 vCPUs (AMD EPYC, Intel Xeon).", "HSE06 single point, 3 runs (170 atoms): 576 to 967 s each on 16 vCPUs (AMD EPYC, Intel Xeon)."]}